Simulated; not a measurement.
{"formula": "HfZrBi", "space_group": "I4mm", "property": "magnetic ground state among collinear orders", "method": {"name": "r²SCAN", "program": "dft", "known_error": "On metals with no moment on V to Ni or in an f shell in our tests, it told rightly whether a magnet has a net moment or is an antiferromagnet in 4 of 7, gave moments to 7 of 18 that have no magnetic order, and made weak magnets' moments several times too large. Its competing phases and elements may have used any of our builds. Put on one zero, their energies agreed within 0.13 meV per atom in nine of ten, but about one magnetic run in fifty ended in another state."}, "notes": ["The moments are spins alone, and a site's is that within a sphere whose radius is about 0.4 of its atom's shortest bond.", "The values with spin–orbit coupling rest on a further run, with no atom moved and the spins started along c. All the others leave it out."], "caution": "Some of these results are doubtful; see the notes after them.", "structure": {"cell": {"a": 3.784, "c": 9.727}, "sites": [["Hf", "2a", 0, 0, 0], ["Zr", "2a", 0, 0, 0.3274], ["Bi", "2a", 0, 0, 0.6633]], "relaxed_in": "r²SCAN", "starting_structure": "a calculated one from the Alexandria database"}, "values": {"magnetic_order": "antiferromagnetic", "kind_of_order_is_decided_in_this_method": false, "net_moment_μB_per_formula_unit": 0.0, "site_moments_μB": {"Hf": [0.15, -0.15], "Zr": [0.19, -0.19]}, "with_spin_orbit": {"sizes_of_spin_moments_μB": {"Zr": 0.19}}, "without_it_on_the_same_k_points": {"sizes_of_spin_moments_μB": {"Zr": 0.19}}, "list_of_orders": [{"order": "the ground state's order (spins opposed in all of the Hf–Zr pairs at 3.15 Å and none at 3.20 Å)", "energy_meV_per_magnetic_atom": -4.7}, {"order": "parallel spins (0.1 μB on Hf)", "energy_meV_per_magnetic_atom": 0}, {"order": "no moments", "energy_meV_per_magnetic_atom": 3.8}]}, "ground_state": {"method": "r²SCAN", "program": "dft", "energy_above_hull_meV_per_atom": 61}, "notes_on_the_results": {"notes": ["By their coarse meshes of k-points, the list's energies can be several meV off.", "The magnetic order is undecided, since the lowest states are too close to rank with confidence. One of them has a net moment of 0.5 μB per formula unit, and the values are for another. Spins are opposed in all of the Hf–Zr pairs at 3.16 Å and in none at 3.19 Å. The spins form alternating (100) layers, 1.9 Å apart. DFT often gives a metal weak moments that the real one lacks, so this one's may not be real.", "This is the lowest state found from five collinear starts. The list's distances and energies, per Hf or Zr atom, are from rougher runs with fewer k-points, on the structure relaxed from parallel spins. With the two compared states relaxed and with the full k-points, this state lies 3.9 meV per Hf or Zr atom below parallel spins."]}}